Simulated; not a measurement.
{"formula": "YTi2Nb", "space_group": "P4/mmm", "property": "relaxed structure and formation energy", "method": {"name": "r²SCAN", "program": "dft", "known_error": "On alloys and other crystals with few anions or none in our tests, it missed measured formation enthalpies by 0.05 eV per atom and volumes by 1.5% on average. Its competing phases and elements may have used any of our builds. Put on one zero, their energies agreed within 0.13 meV per atom in nine of ten, but about one magnetic run in fifty ended in another state."}, "notes": ["A learned potential took the relaxation's first steps, and DFT finished it. No distortion of lower symmetry was looked for, except any that an order of spins or orbitals brings, so the crystal may be unstable against one.", "The hull is built from a list of measured and predicted phases of these elements, in the same method. Most of those were relaxed by a learned potential and then loosely by DFT, which in a few left the potential's cell as it was.", "In our tests the cohesive energies of 22 transition metals missed by 0.4 eV per atom on average, and a compound carries its elements' errors in proportion.", "The states at the Fermi level are averaged over about 0.1 eV.", "Our list of phases has no other structure of this formula, so none was compared.", "r²SCAN can give a metal moments that are too large, or that the real one lacks, and can choose the wrong order."], "structure": {"cell": {"a": 3.449, "c": 7.107}, "sites": [["Y", "1a", 0, 0, 0], ["Ti", "2h", 0.5, 0.5, 0.3027], ["Nb", "1b", 0, 0, 0.5]], "relaxed_in": "r²SCAN", "before_relaxation": {"source": "a calculated one from the Alexandria database", "space_group": "P4/mmm", "cell": {"a": 3.462, "c": 6.972}, "sites": [["Y", "1a", 0, 0, 0], ["Ti", "2h", 0.5, 0.5, 0.3043], ["Nb", "1b", 0, 0, 0.5]]}}, "values": {"formation_energy_eV_per_atom": 0.118, "energy_above_hull_meV_per_atom": 118, "cohesive_energy_eV_per_atom": 4.86, "band_gap_eV": 0.0, "states_at_fermi_level_per_eV_per_atom": 1.18, "unenhanced_sommerfeld_coefficient_mJ_per_K2_per_mol_of_atoms": 2.78, "density_g_per_cm3": 5.45, "volume_Å3_per_atom": 21.14, "magnetic_order": "antiferromagnetic", "kind_of_order_is_decided_in_this_method": true, "net_moment_μB_per_formula_unit": 0.0, "dimensions_of_bonding": 3, "is_polar": false, "nearest_neighbours_Å": {"Ti–Ti": 2.8, "Ti–Nb": 2.81, "Y–Ti": 3.25}, "neighbours": {"Y": "8 Ti at 3.25 Å, 4 Y at 3.45 Å and 2 Nb at 3.55 Å", "Ti": "5 Ti (1 at 2.80 and 4 at 3.45 Å), 4 Nb at 2.81 Å and 4 Y at 3.25 Å", "Nb": "8 Ti at 2.81 Å, 4 Nb at 3.45 Å and 2 Y at 3.55 Å"}, "lowest_mixture_of_other_formulas": [{"formula": "Ti", "share_of_atoms": 0.5}, {"formula": "Nb", "share_of_atoms": 0.25}, {"formula": "Y", "share_of_atoms": 0.25}], "energy_above_that_mixture_meV_per_atom": 118}, "notes_on_the_results": {"notes": ["The formation energy is relative to hcp Y (ferromagnetic in r²SCAN, unlike the real metal; the moments lower that metal by about 40 meV per Y atom), ω-Ti (lower in r²SCAN than its usual form) and bcc Nb."]}, "run_times": {"relaxation_and_ground_state": ["The learned potential PET-MAD, first guess at the structure, which DFT may not use (4 atoms): 13 s on 4 vCPUs (AMD EPYC).", "r²SCAN single point, 27 runs: from 8 s (4 atoms, 100 k-points, spin-polarised) to 79 s (8 atoms, 490 k-points, spin-polarised) on 4 vCPUs (Intel Xeon), summing to 11 min.", "r²SCAN relaxation, 2 runs (4 atoms, 432 k-points): 13 s (6 steps) and 15 s (5 steps) on 4 vCPUs (Intel Xeon).", "r²SCAN relaxation, 2 runs: 20 s (8 atoms, 216 k-points, spin-polarised, 6 steps) and 30 s (4 atoms, 2,560 k-points, 5 steps) on 16 vCPUs (Intel Xeon).", "r²SCAN single point with band energies (8 atoms, 490 k-points, bands at 144 k-points, spin-polarised): 17 s on 16 vCPUs (Intel Xeon).", "Together these used 65 vCPU-minutes."]}}